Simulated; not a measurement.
{"formula": "Rh4InBi12", "space_group": "Im-3", "property": "optical response and colour of a metal", "method": {"name": "r²SCAN+rVV10", "program": "dft", "known_error": "In our tests on 21 metals, its reflectance near 633 nm missed the measured one by 4 percentage points in the median, but by 19 to 28 in copper, TiN and AuAl₂, and in an earlier test by 38 in VN."}, "notes": ["The spectrum is that of independent particles, without local fields or spin–orbit coupling. The free electrons' damping isn't calculated, but taken as 0.1 eV. The transitions between bands are smeared by 0.1 eV, and their lifetimes, which would smooth peaks and dips, are left out.", "A reflectance is a flat surface's at normal incidence, and the colour is that of its mirror reflection in daylight. They and ε are means over polarisations. The film is free-standing and has that mean ε, and the sunlight is AM1.5G. The sphere is far smaller than the wavelength, and a value for a range is a mean over photon energy.", "The lowest plasmon is taken as the first energy at which ε₁ rises through zero with an ε₂ under 2, or under 5 if that zero is sharp. The strongest peak of energy loss can lie far higher. Over 8 eV ε₁ often grazes zero, so the plasmon can be many eV wide, and another zero could have counted. Its energy hasn't been tested against measurement."], "structure": {"cell": {"a": 9.701}, "sites": [["Rh", "8c", 0.25, 0.25, 0.25], ["In", "2a", 0, 0, 0], ["Bi", "24g", 0, 0.1579, 0.3349]], "relaxed_in": "r²SCAN+rVV10", "starting_structure": "a calculated one from the Alexandria database"}, "values": {"unscreened_plasma_energy_of_free_electrons_eV": 2.59, "lowest_plasmon_eV": 13.95, "interband_onset_eV": null, "reflectance_percent": {"450 nm": 61, "550 nm": 63, "633 nm": 62, "650 nm": 63}, "permittivity_at_633_nm": {"ε1": -0.9, "ε2": 34}, "interband_ε2": {"0.5 eV": 30, "0.75 eV": 39, "1 eV": 45, "1.25 eV": 45, "1.5 eV": 42, "2 eV": 34, "3 eV": 18, "5 eV": 6.3}, "plasmonic_quality_−ε1/ε2_at_633_nm": 0.03, "colour_CIELAB": {"L*": 83, "a*": -2, "b*": 1, "C*": 2}, "sunlight_absorbed_by_an_opaque_piece_percent": 38, "daylight_through_a_10_nm_film_percent": 13, "absorption_of_a_small_sphere_in_water_um2_per_um3": {"400 to 700 nm": 11, "700 to 1350 nm": 2.9}, "mean_interband_ε2_from_800_to_2500_nm": 41}, "ground_state": {"method": "r²SCAN+rVV10", "program": "dft", "energy_above_hull_meV_per_atom": 15, "magnetic_order": "none"}, "notes_on_the_results": {"notes": ["The mean ε₁ first rises through zero at 0.41 eV, but with an ε₂ of 47 that is too damped to count as a plasmon. The lowest zero that is sharp, or has little loss, is the plasmon at 13.95 eV.", "Up to 8 eV, the mean ε₂ of the transitions between bands has a local peak of 45 at 1.2 eV. It is already over 1 at 0.3 eV, the lowest energy that is looked at, so no onset is given. A clear window, in which it stays under 1 just above the plasmon, is looked for only where the plasmon lies under 5 eV.", "The absorption of a small sphere of it in water has no strong, clear peak between 0.5 and 5 eV, but rises to 77 μm² per μm³ by 5 eV. The sphere's plasmon needs ε₁ near −3.5 and a small ε₂."]}, "run_times": {"this_property": ["r²SCAN+rVV10 single point with independent-particle optics (17 atoms, 5×5×5 k-mesh, 277 bands, k·p interpolation between the k-points): 1.9 min on 4 vCPUs (AMD EPYC)."]}}